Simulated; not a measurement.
{"guest": "Hf", "face": "Co(0001)", "about": "Hf in place of Co, from the face inwards. That bears on whether it gathers at the face of a growing film of Co, or is buried in it.", "method": "Plane-wave PAW DFT in VASP 6.6.1, with its usual datasets at 450 eV. rev-vdW-DF2 made the structures, from the proposals of the learned potential PET-MAD. RPBE, BEEF-vdW and r²SCAN+rVV10 are single points on those, with all lengths scaled to each one's own lattice. The face is an ideal one, in a small cell with no other defect, and energies are electronic unless they say otherwise. The slab is Co54, 10.0 Å thick with its lowest 18 atoms held, in a cell of 0.48 nm² by 23.5 Å. Its k-mesh is 3×3 for structures and 5×5 for energies, which are extrapolated from a Gaussian smearing of 0.2 eV, and have a dipole correction. The slab is a ferromagnet in every run, and rev-vdW-DF2's nonlocal term has its form for spin. Against rev-vdW-DF2's, lengths are +1.7% in RPBE, +1.2% in BEEF-vdW, -0.2% in r²SCAN+rVV10. The guest is counted from solid Hf, and the atom that it replaces from ferromagnetic solid Co.", "search": "One Co atom was replaced in each of 3 of its planes. At each site, PET-MAD relaxed 32 starts up to 1.5 Å off the site, and DFT the lowest one or two that stayed within 2.4 Å of it and left the other atoms on theirs. Any structure in which whole planes of the film had slid was set aside, even if lower, since these values are for the unfaulted film. The guest may be lower between the atoms, on top of the face, or where a neighbour has filled the site, none of which is sought here, and nor is any barrier.", "known_errors": ["Our check against measurements, mostly quoted ones, had only lone atoms in pure metals, with no halogen and only two on a lattice site. It added the interstitials' zero-point energies. For the deepest H's energy against the enthalpy of solution in the bulk, in 14 cases (H), rev-vdW-DF2 was off by a mean 0.11 eV (24% of their mean size), and by 21% in the changes between them, which met our mark. The first figure is 42% in RPBE, 52% in BEEF-vdW and 23% in r²SCAN+rVV10. For the face's state against the deepest, beside the enthalpy of segregation, in 15 cases (C, S, Si and H), rev-vdW-DF2 was off by a mean 0.29 eV (23% of their mean size), and by 56% in the changes between them, which missed our mark. The first figure is 25% in RPBE, 25% in BEEF-vdW and 30% in r²SCAN+rVV10. Those on a lattice site were off by 0.70 eV (50%) and 0.75 eV (79%), against measurements that we had marked beforehand as weak.", "In random samples, the differences between a case's states and tops moved by a mean 0.01 eV (1% of their mean size) and at most 0.10 eV, in 174 cases, with two more k-points each way in rev-vdW-DF2. Lone atoms' formation energies then moved by a mean 0.01 eV (1% of their mean size) and at most 0.14 eV, in 171 cases. The Bader charges' grid wasn't tested.", "Our DFT code, a second code with its own datasets, differed on the energies between states and tops by a mean 0.02 eV (1% of their mean size) and at most 0.14 eV, in 122 cases, and in r²SCAN+rVV10 by a mean 0.02 eV (1% of their mean size) and at most 0.15 eV, in 122 cases. It didn't repeat the formation energies.", "On lattice sites, a larger slab moved those differences in rev-vdW-DF2 by a mean 0.11 eV (13% of their mean size) and at most 0.53 eV, in 18 cases, and the formation energies by a mean 0.09 eV (5% of their mean size) and at most 0.59 eV, in 20 cases.", "Between the atoms, a larger slab moved those differences in rev-vdW-DF2 by a mean 0.08 eV (4% of their mean size) and at most 0.37 eV, in 9 cases, and the formation energies by a mean 0.05 eV (4% of their mean size) and at most 0.20 eV, in 9 cases.", "With three times the starts, on the same potential, 1 of 119 states and 1 of 15 tops were new or over 0.05 eV lower."], "sites": [{"site_under_the_outermost_atoms_Å": 0.0, "the_guest_lies": "in the site", "formation_energy_eV": {"rev-vdW-DF2": -0.75, "RPBE": -0.53, "BEEF-vdW": -0.52, "r²SCAN+rVV10": -0.26, "range": "0.49 eV, 95% of their mean size", "signs": "agree"}, "energy_over_that_at_4.0_Å_eV": {"rev-vdW-DF2": -0.72, "RPBE": -0.59, "BEEF-vdW": -0.58, "r²SCAN+rVV10": -0.66, "range": "0.14 eV, 22% of their mean size", "signs": "agree"}, "in_rev-vdW-DF2": {"move_off_the_site_Å": 0.46, "height_over_the_clean_face's_outermost_atoms_Å": 0.46, "nearest_neighbours_Å": {"Co": [2.58, 2.58, 2.58, 2.58, 2.58, 2.58, 2.79, 2.79, 2.79]}, "bader_charge_e": 1.2, "largest_move_of_a_film_atom_Å": 0.06, "change_of_the_cell's_moment_μB": -4.3, "it_and_its_neighbours_Å": "Hf 0.00 0.00 0.46; Co 1.27 2.20 -0.02; Co -1.27 2.20 -0.02; Co 2.53 0.00 -0.02; Co 1.27 -2.19 -0.02; Co -2.53 0.00 -0.02; Co -1.27 -2.19 -0.02; Co 1.23 0.71 -1.93; Co 0.00 -1.42 -1.93; Co -1.23 0.71 -1.93"}}, {"site_under_the_outermost_atoms_Å": 1.9, "the_guest_lies": "in the site", "formation_energy_eV": {"rev-vdW-DF2": -0.1, "RPBE": -0.01, "BEEF-vdW": -0.02, "r²SCAN+rVV10": 0.31, "range": "0.41 eV, 373% of their mean size", "signs": "differ"}, "energy_over_that_at_4.0_Å_eV": {"rev-vdW-DF2": -0.08, "RPBE": -0.07, "BEEF-vdW": -0.09, "r²SCAN+rVV10": -0.09, "range": "0.02 eV, of values near zero", "signs": "agree"}, "in_rev-vdW-DF2": {"move_off_the_site_Å": 0.09, "height_over_the_clean_face's_outermost_atoms_Å": -1.86, "nearest_neighbours_Å": {"Co": [2.54, 2.54, 2.54, 2.54, 2.54, 2.54, 2.55, 2.55, 2.55, 2.61, 2.61, 2.61]}, "bader_charge_e": 1.28, "largest_move_of_a_film_atom_Å": 0.22, "change_of_the_cell's_moment_μB": -4.5, "it_and_its_neighbours_Å": "Hf 0.00 0.00 -1.86; Co 1.28 -2.19 -1.91; Co -1.28 -2.19 -1.91; Co -2.54 -0.01 -1.91; Co 2.54 -0.01 -1.91; Co -1.26 2.20 -1.91; Co 1.26 2.20 -1.91; Co 1.29 -0.74 0.21; Co 0.00 1.49 0.21; Co -1.29 -0.74 0.21; Co 1.27 -0.73 -4.02; Co -1.27 -0.73 -4.02; Co 0.00 1.47 -4.02"}}, {"site_under_the_outermost_atoms_Å": 4.0, "the_guest_lies": "in the site", "formation_energy_eV": {"rev-vdW-DF2": -0.03, "RPBE": 0.06, "BEEF-vdW": 0.07, "r²SCAN+rVV10": 0.39, "range": "0.42 eV, 305% of their mean size", "signs": "too near zero to tell"}, "in_rev-vdW-DF2": {"move_off_the_site_Å": 0.05, "height_over_the_clean_face's_outermost_atoms_Å": -3.91, "nearest_neighbours_Å": {"Co": [2.54, 2.54, 2.54, 2.54, 2.54, 2.54, 2.56, 2.56, 2.56, 2.59, 2.59, 2.59]}, "bader_charge_e": 1.26, "largest_move_of_a_film_atom_Å": 0.17, "change_of_the_cell's_moment_μB": -4.3, "it_and_its_neighbours_Å": "Hf 0.00 0.00 -3.91; Co -1.26 -2.20 -3.92; Co 1.26 -2.20 -3.92; Co -2.54 0.01 -3.92; Co 2.54 0.01 -3.92; Co -1.28 2.19 -3.92; Co 1.28 2.19 -3.92; Co 0.00 -1.47 -6.01; Co -1.28 0.74 -6.01; Co 1.28 0.74 -6.01; Co 0.00 -1.47 -1.78; Co -1.27 0.74 -1.78; Co 1.27 0.74 -1.78"}}], "run_times": ["rev-vdW-DF2 single points on a crystal at several volumes in VASP, 2 runs (2 atoms): 280 to 432 s each on 16 vCPUs (AMD EPYC, Intel Xeon).", "RPBE single points on a crystal at several volumes in VASP, 2 runs (2 atoms): 37 to 76 s each on 16 vCPUs (AMD EPYC).", "BEEF-vdW single points on a crystal at several volumes in VASP, 2 runs (2 atoms): 399 to 448 s each on 16 vCPUs (AMD EPYC).", "r²SCAN+rVV10 single points on a crystal at several volumes in VASP, 2 runs (2 atoms): 214 to 334 s each on 16 vCPUs (AMD EPYC, Intel Xeon).", "a search with the learned potential PET-MAD, 4 runs (54 atoms): 45 to 66 s each on 16 vCPUs (AMD EPYC).", "rev-vdW-DF2 relaxation of a slab in VASP, with the learned potential PET-MAD choosing the steps, 5 runs (54 atoms): 1,982 to 6,283 s each on 16 vCPUs (AMD EPYC, Intel Xeon).", "rev-vdW-DF2 single point on a slab in VASP, with Bader's charges by critic2, 4 runs (54 atoms): 1,948 to 3,744 s each on 16 vCPUs (AMD EPYC).", "RPBE, BEEF-vdW and r²SCAN+rVV10 single points on a slab in VASP, 4 runs (54 atoms): 6,927 to 7,316 s each on 16 vCPUs (AMD EPYC, Intel Xeon)."]}